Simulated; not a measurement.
{"material": "amorphous SiO₂/largely crystalline HfO₂ with an oxide layer of 75% Mo and 25% Pa", "family": "dipole layers between amorphous silica and largely crystalline hafnia", "design": {"dopant": "Pa", "codopant": "Mo", "share": 75}, "added_cations_1e14_per_cm2": {"Mo": 5.44, "Pa": 1.81}, "method": "Learned potentials made this structure. NEP89 quenched the two films, and PET-MAD relaxed them, and then, with every mass set to 25 u, melted the middle of the stack at 5000 K, held it at 3200 K for 4.5 ps, cooled it to 1400 K in 9 ps and then to 100 K, and relaxed it. r²SCAN at 500 eV (PAW, Γ point, dipole correction) then relaxed it for up to 12 steps, towards 0.12 eV/Å. Atoms tagged 0 stayed where the potentials put them, and those tagged 2 moved as one body. The undoped stacks' and crystalline oxides' values were calculated beforehand in the DFT code, with the same PAW files. A threshold shift is the vacuum step of a blank, which is the same stack with a layer of HfO₂, less this stack's.", "check_against_measurements": "This method missed its check: for six elements, differences between mean shifts were 0.32 V off, where 0.25 was allowed and predicting no change gives 0.44. That supports a large change's direction, and not its size. The other quantities are unchecked. No measured shift was compared for Mo. No measured shift was compared for Pa.", "limits": "There is no silicon channel, gate metal or fixed charge, and the layer was put at the interface by hand. The potentials have no explicit long-range electrostatics. PET-MAD's energies favour large dipoles more than r²SCAN's do, so it probably exaggerates differences between layers. The slab's free faces can set its gap. The melt's height is fixed by an assumed volume for each oxide, which the added thickness mostly repeats.", "note": "This is one small glass. Its step scatters from glass to glass by 0.6 to 1.2 V, depending on the layer, so only the mean of many is a prediction. A state's shares are as the DFT code divides it among the atoms, and another division would give other shares.", "zero_of_the_shifts": "The blank only adds HfO₂ to HfO₂, which should shift nothing, yet its vacuum step lies 0.26 ± 0.05 V from that of the stack with no layer, for an unknown cause. So the zero of these shifts is unsure by about that much, and those from the blank were mostly more negative than the measured ones. This layer's mean shift is negative from the blank and positive from the stack with no layer, so the calculation doesn't show which way it moves a threshold.", "threshold_shift_of_all_cells_V": {"mean": -0.238, "standard_error": 0.08, "cells": 124, "mean_from_the_stack_with_no_layer": 0.026}, "r2SCAN": {"vacuum_step_hafnia_less_silica_eV": -1.415, "slab_gap_eV": 1.931, "highest_filled_state_shares": {"Si": 0.0, "O": 0.94, "Hf": 0.06, "Pa": 0.0, "Mo": 0.0}, "lowest_empty_state_shares": {"Si": 0.0, "O": 0.35, "Hf": 0.05, "Pa": 0.02, "Mo": 0.58}, "threshold_shift_V": -0.438, "largest_force_left_eV_per_angstrom": 0.572, "dopants": {"Mo": {"effective_coordination_number": 4.03, "oxygen_bond_angstrom": 1.788, "share_of_its_oxygens_on_Si": 0.04, "share_of_its_oxygens_on_Hf": 0.56}, "Pa": {"effective_coordination_number": 4.75, "oxygen_bond_angstrom": 2.149, "share_of_its_oxygens_on_Si": 0.25, "share_of_its_oxygens_on_Hf": 0.25}}, "Si_O_Si_bridges": 46, "oxygens_on_one_Si": 4, "O_O_bonds": 0}, "structure_from_the_learned_potentials": {"cell_angstrom": [10.5, 10.5, 30.0], "elements": "Si Si Si O O O O O Si O O O O O O O O O Si O Si O O O Si O O O O O Si O Si O O Si Si O Si Si Si O O O Si O O O Si O O Si O Si Si O O O O O O O O Si O O O Si Si O Si Si Hf O O Hf Hf O Hf O O O O O O Hf O Hf O Hf Hf O O Hf Hf O O O O Hf O O Hf O O O O Hf Hf Hf O Hf O O O O O Hf O O O O O Hf O Hf Hf O Hf O O O Hf O Hf O O O O O Hf O O O O O O O Pa O O O O O O Mo Mo Mo O O O O O O O O Pa O O O Mo Mo Mo O O", "tags": "1010001100100101101101001010101101011000111101100110110100011001010110001221222122211212222212121222111211211122111121211121212211112222212111211111111111111111111111111111111", "positions_angstrom": [[5.359, 9.451, 10.182], [5.356, 6.507, 5.641], [5.676, 1.402, 8.9], [4.18, 5.397, 5.48], [1.628, 4.806, 5.408], [1.114, 8.47, 7.575], [5.6, 1.818, 10.496], [4.686, 7.767, 19.882], [8.049, 5.33, 5.852], [6.78, 2.412, 8.305], [2.329, 5.374, 12.508], [6.089, 2.103, 5.789], [2.906, 4.525, 7.704], [4.471, 3.857, 12.624], [0.042, 10.028, 5.776], [10.069, 1.056, 10.344], [8.108, 8.005, 13.923], [6.75, 5.894, 5.047], [2.83, 5.576, 8.955], [6.072, 9.944, 11.556], [1.043, 8.726, 5.982], [5.525, 7.951, 9.582], [2.514, 9.02, 5.423], [9.442, 9.755, 8.109], [0.635, 1.672, 9.255], [4.476, 9.098, 7.327], [3.729, 9.596, 10.253], [7.927, 3.803, 6.361], [9.615, 3.89, 16.721], [8.487, 1.21, 6.558], [0.18, 4.632, 10.07], [2.078, 0.969, 9.457], [0.017, 8.71, 8.732], [10.434, 4.712, 11.652], [3.513, 2.834, 5.767], [1.907, 1.746, 12.462], [9.603, 0.969, 11.918], [0.571, 7.324, 5.322], [4.574, 1.642, 6.14], [4.758, 7.742, 8.161], [4.49, 2.574, 13.648], [0.266, 6.94, 13.109], [6.095, 10.347, 9.037], [3.606, 6.675, 15.884], [0.358, 5.767, 5.761], [0.653, 3.243, 9.458], [0.987, 9.141, 10.002], [5.62, 6.753, 7.223], [9.351, 6.058, 8.287], [1.353, 5.697, 9.651], [9.216, 4.933, 9.416], [4.083, 9.208, 5.746], [3.697, 4.962, 10.226], [0.745, 5.424, 12.856], [9.804, 0.37, 6.98], [9.632, 7.428, 9.102], [4.896, 7.964, 5.022], [0.142, 5.61, 7.382], [4.504, 1.344, 7.745], [9.761, 10.029, 12.667], [2.347, 2.96, 11.453], [0.369, 1.413, 7.685], [4.37, 0.25, 5.322], [3.253, 4.316, 11.668], [9.456, 5.36, 5.026], [5.286, 8.789, 14.385], [3.315, 7.041, 8.327], [2.22, 10.153, 10.388], [6.381, 1.06, 11.765], [8.207, 6.273, 7.173], [3.06, 4.377, 6.081], [7.349, 2.369, 6.769], [1.265, 1.309, 17.664], [9.873, 5.233, 24.922], [6.376, 8.04, 24.978], [8.06, 7.759, 20.684], [1.126, 9.191, 24.547], [9.875, 10.483, 24.923], [8.123, 3.941, 24.551], [0.906, 5.102, 19.858], [1.125, 7.721, 23.156], [1.123, 5.197, 22.964], [2.873, 5.234, 24.918], [5.29, 5.652, 18.576], [3.462, 4.078, 20.474], [2.875, 1.358, 23.448], [5.626, 1.549, 13.099], [8.126, 9.19, 24.551], [6.371, 2.791, 24.978], [6.374, 1.354, 23.453], [1.124, 3.941, 24.546], [8.122, 2.47, 23.165], [5.155, 2.693, 18.534], [2.875, 6.608, 23.448], [8.121, 2.851, 17.89], [4.633, 10.447, 22.965], [6.745, 9.301, 20.944], [2.875, 8.044, 24.973], [4.63, 5.198, 22.966], [4.625, 3.941, 24.548], [6.813, 4.251, 16.866], [6.535, 6.524, 21.378], [0.827, 9.878, 20.828], [8.125, 7.72, 23.162], [6.125, 3.999, 20.869], [5.982, 6.22, 13.922], [8.124, 5.194, 22.968], [4.641, 9.48, 20.985], [8.322, 4.412, 20.99], [4.869, 5.615, 20.614], [4.627, 7.722, 23.16], [9.872, 1.355, 23.451], [2.713, 9.257, 21.153], [1.259, 2.618, 19.066], [9.412, 9.158, 21.042], [8.261, 4.768, 18.897], [8.124, 10.445, 22.968], [8.14, 0.43, 20.792], [6.374, 5.231, 24.925], [10.039, 1.026, 21.338], [9.989, 3.582, 21.354], [2.952, 6.472, 21.313], [1.123, 10.447, 22.964], [4.567, 7.607, 17.884], [9.878, 8.043, 24.974], [4.754, 2.439, 20.574], [4.628, 9.191, 24.549], [1.122, 2.47, 23.157], [1.417, 3.251, 20.867], [2.85, 1.762, 21.363], [3.185, 1.141, 17.103], [9.303, 6.276, 21.205], [6.376, 6.605, 23.452], [4.625, 2.472, 23.159], [9.874, 6.606, 23.45], [6.375, 10.481, 24.927], [2.876, 10.484, 24.917], [6.329, 1.327, 21.413], [2.872, 2.794, 24.972], [4.574, 0.476, 19.674], [4.958, 0.744, 17.723], [2.671, 4.065, 16.942], [9.875, 2.793, 24.976], [6.105, 6.911, 16.552], [0.665, 7.236, 16.03], [7.486, 9.228, 16.149], [0.987, 10.414, 18.969], [2.053, 0.223, 11.9], [10.123, 8.624, 14.214], [0.404, 4.528, 14.178], [8.666, 6.391, 16.381], [0.703, 7.912, 19.837], [2.981, 1.905, 13.668], [9.531, 1.463, 17.411], [4.863, 2.991, 15.15], [8.446, 10.336, 17.08], [7.534, 5.946, 17.549], [10.173, 3.155, 15.206], [8.353, 9.917, 18.788], [8.109, 2.261, 19.752], [0.267, 1.901, 12.715], [8.799, 2.358, 14.597], [0.907, 1.972, 15.63], [2.794, 8.822, 17.253], [2.755, 6.527, 18.42], [7.997, 1.334, 11.884], [4.502, 4.19, 16.896], [5.372, 9.341, 17.631], [9.982, 9.841, 16.127], [7.654, 7.281, 18.768], [1.798, 6.574, 19.898], [6.466, 7.627, 14.726], [2.282, 7.879, 15.867], [1.889, 8.935, 14.465], [7.025, 1.212, 17.108]]}, "structure_after_r2SCAN": {"cell_angstrom": [10.5, 10.5, 30.0], "elements": "Si Si Si O O O O O Si O O O O O O O O O Si O Si O O O Si O O O O O Si O Si O O Si Si O Si Si Si O O O Si O O O Si O O Si O Si Si O O O O O O O O Si O O O Si Si O Si Si Hf O O Hf Hf O Hf O O O O O O Hf O Hf O Hf Hf O O Hf Hf O O O O Hf O O Hf O O O O Hf Hf Hf O Hf O O O O O Hf O O O O O Hf O Hf Hf O Hf O O O Hf O Hf O O O O O Hf O O O O O O O Pa O O O O O O Mo Mo Mo O O O O O O O O Pa O O O Mo Mo Mo O O", "tags": "1010001100100101101101001010101101011000111101100110110100011001010110001221222122211212222212121222111211211122111121211121212211112222212111211111111111111111111111111111111", "positions_angstrom": [[5.336, 9.48, 10.197], [5.356, 6.507, 5.641], [5.66, 1.426, 8.909], [4.18, 5.397, 5.48], [1.628, 4.806, 5.408], [1.114, 8.47, 7.575], [5.539, 1.868, 10.494], [4.518, 7.965, 19.886], [8.049, 5.33, 5.852], [6.78, 2.412, 8.305], [2.266, 5.471, 12.42], [6.089, 2.103, 5.789], [2.906, 4.525, 7.704], [4.386, 3.928, 12.7], [0.042, 10.028, 5.776], [10.025, 1.163, 10.285], [8.075, 8.233, 13.893], [6.75, 5.894, 5.047], [2.831, 5.579, 8.952], [6.021, 10.012, 11.576], [1.043, 8.726, 5.982], [5.511, 7.982, 9.588], [2.514, 9.02, 5.423], [9.442, 9.755, 8.109], [0.649, 1.712, 9.23], [4.476, 9.098, 7.327], [3.708, 9.618, 10.264], [7.927, 3.803, 6.361], [9.57, 4.058, 16.627], [8.487, 1.21, 6.558], [0.19, 4.631, 10.016], [2.076, 0.992, 9.46], [0.017, 8.71, 8.732], [10.413, 4.656, 11.594], [3.513, 2.834, 5.767], [1.853, 1.787, 12.455], [9.542, 1.053, 11.844], [0.571, 7.324, 5.322], [4.574, 1.642, 6.14], [4.758, 7.742, 8.161], [4.413, 2.623, 13.697], [0.074, 6.941, 12.95], [6.092, 10.378, 9.065], [3.216, 6.098, 15.302], [0.358, 5.767, 5.761], [0.73, 3.284, 9.378], [0.972, 9.169, 9.999], [5.62, 6.753, 7.223], [9.351, 6.058, 8.287], [1.351, 5.723, 9.641], [9.213, 4.911, 9.385], [4.083, 9.208, 5.746], [3.698, 4.97, 10.227], [0.681, 5.468, 12.751], [9.804, 0.37, 6.98], [9.637, 7.423, 9.104], [4.896, 7.964, 5.022], [0.142, 5.61, 7.382], [4.504, 1.344, 7.745], [9.712, 10.088, 12.509], [2.316, 3.004, 11.464], [0.369, 1.413, 7.685], [4.37, 0.25, 5.322], [3.215, 4.366, 11.671], [9.456, 5.36, 5.026], [5.146, 8.534, 14.121], [3.315, 7.041, 8.327], [2.204, 10.178, 10.392], [6.319, 1.131, 11.774], [8.207, 6.273, 7.173], [3.06, 4.377, 6.081], [7.349, 2.369, 6.769], [1.133, 1.644, 17.527], [9.728, 5.519, 24.767], [6.231, 8.326, 24.822], [7.894, 8.04, 20.448], [0.981, 9.477, 24.391], [9.73, 10.769, 24.768], [7.978, 4.227, 24.396], [0.734, 5.362, 19.657], [0.98, 8.007, 23.001], [0.978, 5.483, 22.809], [2.728, 5.52, 24.763], [5.271, 5.836, 18.505], [3.308, 4.367, 20.301], [2.73, 1.644, 23.293], [5.58, 1.636, 13.124], [7.981, 9.476, 24.396], [6.226, 3.077, 24.823], [6.228, 1.64, 23.298], [0.979, 4.227, 24.391], [7.977, 2.756, 23.009], [4.834, 2.954, 18.339], [2.73, 6.893, 23.293], [8.019, 3.008, 17.671], [4.488, 10.733, 22.81], [6.604, 9.551, 20.81], [2.73, 8.33, 24.818], [4.485, 5.484, 22.811], [4.48, 4.227, 24.393], [6.608, 4.383, 16.767], [6.433, 6.764, 21.231], [0.69, 10.15, 20.633], [7.98, 8.006, 23.007], [5.992, 4.237, 20.735], [6.309, 6.117, 13.822], [7.978, 5.48, 22.813], [4.499, 9.788, 20.847], [8.157, 4.721, 20.854], [4.731, 5.856, 20.537], [4.482, 8.008, 23.005], [9.727, 1.641, 23.296], [2.58, 9.578, 21.029], [0.98, 2.829, 19.057], [9.303, 9.382, 20.834], [8.153, 4.977, 18.718], [7.978, 10.731, 22.813], [8.003, 0.676, 20.629], [6.229, 5.517, 24.77], [9.887, 1.282, 21.183], [9.787, 3.854, 21.253], [2.743, 6.722, 21.155], [0.978, 10.732, 22.809], [4.632, 7.882, 17.905], [9.732, 8.329, 24.819], [4.579, 2.706, 20.43], [4.483, 9.477, 24.394], [0.977, 2.756, 23.002], [1.223, 3.553, 20.78], [2.693, 2.078, 21.236], [2.938, 0.995, 16.99], [9.132, 6.554, 20.982], [6.231, 6.891, 23.297], [4.48, 2.758, 23.004], [9.728, 6.892, 23.295], [6.23, 10.767, 24.772], [2.731, 10.77, 24.762], [6.176, 1.58, 21.252], [2.727, 3.079, 24.817], [4.363, 0.806, 19.564], [4.74, 1.005, 17.588], [2.45, 3.733, 16.996], [9.73, 3.079, 24.82], [5.737, 6.953, 16.378], [0.622, 7.415, 15.828], [7.167, 9.292, 16.102], [0.814, 10.689, 18.775], [2.015, 0.27, 11.893], [10.099, 8.687, 14.048], [0.417, 4.633, 14.125], [8.278, 6.562, 16.209], [0.732, 8.154, 19.568], [2.918, 1.93, 13.671], [9.362, 1.571, 17.17], [4.685, 3.02, 15.244], [8.172, 10.47, 16.894], [7.249, 6.046, 17.47], [10.062, 3.301, 15.089], [8.212, 10.067, 18.612], [7.935, 2.419, 19.508], [0.209, 1.953, 12.675], [8.631, 2.663, 14.441], [0.735, 2.035, 15.442], [3.153, 8.641, 16.65], [2.808, 6.606, 18.189], [7.937, 1.42, 11.848], [4.183, 4.469, 16.796], [5.333, 9.654, 17.844], [9.611, 9.915, 15.77], [7.277, 7.502, 18.582], [1.74, 6.758, 19.642], [6.468, 7.598, 14.622], [2.334, 7.636, 15.442], [1.961, 8.658, 14.036], [6.853, 1.388, 16.913]]}, "run_times": ["melt and quench of 2 cells with the learned potential PET-MAD, 64 runs (175 atoms): 2,319 to 5,600 s each on 4 vCPUs (AMD EPYC, Intel Xeon).", "r²SCAN relaxation, 127 runs (175 atoms): 278 to 2,631 s each on 16 vCPUs (AMD EPYC, Intel Xeon).", "HSE06 single point, 4 runs (175 atoms): 526 to 1,227 s each on 16 vCPUs (AMD EPYC, Intel Xeon)."]}